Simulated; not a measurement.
{"material": "amorphous SiO₂/largely crystalline HfO₂ with an oxide layer of 75% B and 25% Tm", "family": "dipole layers between amorphous silica and largely crystalline hafnia", "design": {"dopant": "Tm", "codopant": "B", "share": 75}, "added_cations_1e14_per_cm2": {"B": 5.44, "Tm": 1.81}, "method": "Learned potentials made this structure. NEP89 quenched the two films, and PET-MAD relaxed them, and then, with every mass set to 25 u, melted the middle of the stack at 5000 K, held it at 3200 K for 4.5 ps, cooled it to 1400 K in 9 ps and then to 100 K, and relaxed it. r²SCAN in our DFT code at 500 eV (PAW, Γ point, dipole correction) then relaxed it for up to 12 steps, towards 0.12 eV/Å. Atoms tagged 0 stayed where the potentials put them, and those tagged 2 moved as one body. The undoped stacks' and crystalline oxides' values were calculated beforehand in our DFT code, with the same PAW files. A threshold shift is the vacuum step of a blank, which is the same stack with a layer of HfO₂, less this stack's. The learned potential is poor for open 4f shells, so it melted Lu in place of Tm, and only the DFT relaxation tells the two apart. There Tm is trivalent, with its 4f electrons held in the core, so their levels are left out of the gap.", "check_against_measurements": "This method missed its check: for six elements, differences between mean shifts were 0.32 V off, where 0.25 was allowed and predicting no change gives 0.44. That supports a large change's direction, and not its size. The other quantities are unchecked. No measured shift was compared for B. No measured shift was compared for Tm.", "limits": "There is no silicon channel, gate metal or fixed charge, and the layer was put at the interface by hand. The potentials have no explicit long-range electrostatics. PET-MAD's energies favour large dipoles more than r²SCAN's do, so it probably exaggerates differences between layers. The slab's free faces can set its gap. The melt's height is fixed by an assumed volume for each oxide, which the added thickness mostly repeats.", "note": "This is one small glass. Its step scatters from glass to glass by 0.6 to 1.2 V, depending on the layer, so only the mean of many is a prediction. A state's shares are as our DFT code divides it among the atoms, and another division would give other shares.", "caution": "Some of these results are doubtful; see the notes after them.", "zero_of_the_shifts": "The blank only adds HfO₂ to HfO₂, which should shift nothing, yet its vacuum step lies 0.26 ± 0.05 V from that of the stack with no layer, for an unknown cause. So the zero of these shifts is unsure by about that much, and those from the blank were mostly more negative than the measured ones. This layer's mean shift is negative from the blank and positive from the stack with no layer, so the calculation doesn't show which way it moves a threshold.", "threshold_shift_of_all_cells_V": {"mean": -0.228, "standard_error": 0.086, "cells": 127, "mean_from_the_stack_with_no_layer": 0.036}, "r2SCAN": {"vacuum_step_hafnia_less_silica_eV": -2.256, "slab_gap_eV": 3.9, "highest_filled_state_shares": {"Si": 0.03, "O": 0.96, "Hf": 0.0, "B": 0.0, "Tm": 0.01}, "lowest_empty_state_shares": {"Si": 0.0, "O": 0.38, "Hf": 0.61, "B": 0.0, "Tm": 0.0}, "threshold_shift_V": 0.63, "largest_force_left_eV_per_angstrom": 0.116, "dopants": {"B": {"effective_coordination_number": 2.97, "oxygen_bond_angstrom": 1.372, "share_of_its_oxygens_on_Si": 0.35, "share_of_its_oxygens_on_Hf": 0.53}, "Tm": {"effective_coordination_number": 4.39, "oxygen_bond_angstrom": 2.185, "share_of_its_oxygens_on_Si": 0.5, "share_of_its_oxygens_on_Hf": 0.5}}, "Si_O_Si_bridges": 41, "oxygens_on_one_Si": 14, "O_O_bonds": 0}, "structure_from_the_learned_potentials": {"cell_angstrom": [10.5, 10.5, 29.0], "elements": "Si Si O O Si O O Si O Si Si Si O O O O Si Si O O O O Si O O O O O Si O Si O O O O O Si O Si O Si O O O O O O O O O Si O Si Si Si Si O Si O O O O O Si Si O O O O O O Si O O O O O O Hf O O O O O Hf O O Hf O Hf O O Hf O O O Hf Hf O Hf Hf O O Hf O O O O Hf Hf O Hf Hf Hf O O O O Hf O O O O O O O Hf O Hf Hf O O Hf O O O O Hf Hf Hf O Hf O O O O O B O Tm O B O O B B O O O B B O Tm O", "tags": "10011110111001011101001010100101101010011100011111101000111000010011101011221221211222222111112112122221121222212121111222111111212221212121112211111111111111111111", "positions_angstrom": [[6.997, 3.682, 12.308], [10.06, 7.42, 6.434], [2.42, 7.739, 7.572], [3.309, 8.048, 9.894], [9.345, 7.841, 13.2], [0.701, 3.654, 9.543], [6.574, 5.778, 10.111], [6.4, 3.985, 6.98], [5.456, 9.289, 10.134], [1.211, 4.278, 13.296], [6.989, 0.76, 12.809], [7.18, 6.887, 6.128], [9.618, 8.591, 7.486], [0.122, 3.578, 14.3], [2.889, 2.609, 8.497], [0.714, 9.195, 9.918], [2.929, 0.446, 12.062], [7.684, 4.65, 9.725], [6.654, 5.325, 6.038], [0.429, 4.746, 11.966], [2.307, 5.9, 5.777], [6.117, 7.909, 5.397], [5.23, 5.484, 10.978], [0.992, 3.598, 6.971], [4.222, 4.565, 10.07], [8.722, 7.001, 5.568], [0.87, 6.48, 10.144], [6.251, 1.048, 8.544], [8.091, 9.01, 7.851], [5.486, 7.822, 14.045], [3.432, 8.661, 8.423], [1.906, 0.402, 13.299], [3.982, 1.65, 12.386], [0.709, 1.144, 8.418], [7.409, 3.403, 10.747], [4.889, 4.062, 7.55], [0.216, 4.99, 10.375], [2.571, 5.163, 8.251], [4.986, 8.916, 6.022], [1.576, 8.059, 12.292], [1.511, 0.012, 9.365], [9.653, 7.803, 11.625], [0.806, 8.001, 5.53], [0.138, 6.085, 7.195], [6.625, 2.439, 6.399], [6.101, 10.401, 13.857], [6.717, 0.656, 11.217], [1.93, 5.427, 14.238], [2.157, 0.722, 10.674], [9.163, 5.192, 9.968], [4.394, 8.438, 11.022], [2.778, 10.134, 8.415], [0.672, 7.892, 10.963], [1.266, 2.675, 8.306], [3.678, 4.028, 8.617], [6.469, 0.862, 6.92], [4.788, 6.955, 11.541], [5.401, 9.269, 14.791], [5.575, 1.182, 16.575], [7.447, 4.266, 8.18], [7.717, 10.283, 6.864], [4.834, 8.659, 7.628], [3.55, 8.438, 5.336], [6.551, 10.445, 9.793], [1.484, 5.181, 7.025], [7.299, 7.582, 7.614], [1.66, 0.978, 16.191], [7.863, 9.593, 9.335], [2.396, 3.341, 12.713], [5.354, 0.035, 5.995], [3.803, 9.518, 12.094], [2.321, 7.546, 5.958], [4.627, 7.616, 18.495], [5.64, 1.972, 19.418], [3.633, 4.409, 23.613], [6.078, 7.904, 23.661], [10.143, 7.596, 19.04], [6.398, 6.152, 21.849], [7.515, 0.904, 22.129], [7.724, 7.874, 13.319], [3.677, 6.148, 21.653], [1.212, 8.08, 16.148], [2.198, 6.214, 17.736], [8.932, 9.651, 21.652], [7.515, 4.403, 22.135], [8.886, 7.904, 23.61], [3.632, 0.904, 23.604], [2.266, 7.901, 22.131], [6.073, 0.899, 23.654], [3.719, 1.273, 15.854], [5.394, 9.726, 18.777], [8.073, 3.431, 15.781], [9.111, 9.482, 19.578], [5.06, 4.679, 19.282], [8.88, 0.906, 23.605], [8.211, 0.853, 19.931], [8.696, 5.121, 14.787], [10.18, 6.151, 23.238], [2.331, 7.644, 19.974], [2.266, 4.403, 22.135], [4.931, 9.65, 23.232], [6.397, 2.654, 21.847], [1.152, 9.652, 21.851], [1.132, 6.09, 15.89], [7.099, 6.283, 14.964], [6.077, 4.399, 23.664], [9.999, 4.528, 19.538], [8.925, 2.657, 21.653], [4.929, 6.15, 23.24], [2.263, 0.904, 22.133], [3.676, 2.66, 21.654], [8.873, 6.132, 19.449], [7.518, 7.901, 22.134], [3.854, 2.728, 19.577], [1.147, 6.151, 21.844], [3.869, 9.792, 15.088], [6.498, 4.06, 17.533], [0.418, 9.916, 18.729], [9.177, 2.774, 19.51], [8.884, 4.409, 23.61], [3.679, 9.649, 21.648], [1.146, 2.652, 21.843], [2.5, 1.225, 20.013], [7.71, 7.948, 19.99], [2.566, 4.344, 19.987], [0.117, 2.157, 18.242], [6.575, 0.804, 18.184], [3.061, 9.509, 18.142], [10.179, 9.651, 23.24], [3.421, 6.044, 19.438], [0.828, 7.9, 23.66], [0.822, 0.904, 23.662], [4.928, 2.652, 23.239], [3.29, 2.19, 17.715], [0.827, 4.4, 23.661], [8.056, 2.326, 17.799], [3.636, 7.902, 23.603], [1.426, 8.148, 18.223], [10.177, 2.652, 23.237], [6.648, 8.067, 17.898], [10.003, 9.202, 13.918], [1.671, 0.926, 18.223], [6.402, 9.65, 21.841], [8.926, 6.154, 21.652], [6.781, 2.322, 13.146], [8.521, 0.259, 12.981], [3.768, 2.672, 14.532], [9.296, 10.428, 14.051], [7.424, 4.293, 19.776], [10.214, 2.302, 15.935], [10.074, 5.121, 16.426], [6.759, 7.273, 14.11], [7.948, 9.648, 17.974], [9.409, 0.631, 15.166], [6.324, 4.311, 18.88], [7.504, 3.318, 16.981], [5.615, 4.569, 12.275], [7.697, 6.425, 17.885], [6.154, 8.895, 16.189], [3.411, 2.603, 13.215], [4.274, 9.001, 18.528], [8.165, 4.517, 13.019], [1.81, 9.043, 14.108], [9.953, 6.672, 14.195]]}, "structure_after_r2SCAN": {"cell_angstrom": [10.5, 10.5, 29.0], "elements": "Si Si O O Si O O Si O Si Si Si O O O O Si Si O O O O Si O O O O O Si O Si O O O O O Si O Si O Si O O O O O O O O O Si O Si Si Si Si O Si O O O O O Si Si O O O O O O Si O O O O O O Hf O O O O O Hf O O Hf O Hf O O Hf O O O Hf Hf O Hf Hf O O Hf O O O O Hf Hf O Hf Hf Hf O O O O Hf O O O O O O O Hf O Hf Hf O O Hf O O O O Hf Hf Hf O Hf O O O O O B O Tm O B O O B B O O O B B O Tm O", "tags": "10011110111001011101001010100101101010011100011111101000111000010011101011221221211222222111112112122221121222212121111222111111212221212121112211111111111111111111", "positions_angstrom": [[7.015, 3.708, 12.26], [10.06, 7.42, 6.434], [2.42, 7.739, 7.572], [3.324, 8.052, 9.893], [9.402, 7.889, 13.143], [0.691, 3.659, 9.529], [6.577, 5.79, 10.105], [6.4, 3.985, 6.98], [5.467, 9.312, 10.145], [1.286, 4.31, 13.183], [7.055, 0.802, 12.749], [7.18, 6.887, 6.128], [9.618, 8.591, 7.486], [0.219, 3.588, 14.183], [2.889, 2.609, 8.497], [0.704, 9.208, 9.877], [2.983, 0.488, 12.005], [7.688, 4.669, 9.706], [6.654, 5.325, 6.038], [0.452, 4.814, 11.908], [2.307, 5.9, 5.777], [6.117, 7.909, 5.397], [5.23, 5.492, 10.963], [0.992, 3.598, 6.971], [4.219, 4.573, 10.067], [8.722, 7.001, 5.568], [0.878, 6.502, 10.063], [6.251, 1.048, 8.544], [8.091, 9.01, 7.851], [5.532, 7.861, 13.97], [3.432, 8.661, 8.423], [2.007, 0.476, 13.281], [4.052, 1.695, 12.25], [0.709, 1.144, 8.418], [7.412, 3.411, 10.707], [4.889, 4.062, 7.55], [0.218, 5.023, 10.316], [2.571, 5.163, 8.251], [4.986, 8.916, 6.022], [1.593, 8.07, 12.213], [1.507, 0.017, 9.344], [9.671, 7.814, 11.566], [0.806, 8.001, 5.53], [0.138, 6.085, 7.195], [6.625, 2.439, 6.399], [6.152, 10.442, 13.781], [6.76, 0.696, 11.175], [2.005, 5.459, 14.13], [2.154, 0.723, 10.651], [9.162, 5.222, 9.94], [4.41, 8.445, 11.013], [2.778, 10.134, 8.415], [0.681, 7.899, 10.891], [1.266, 2.675, 8.306], [3.678, 4.028, 8.617], [6.469, 0.862, 6.92], [4.802, 6.962, 11.535], [5.454, 9.313, 14.702], [5.619, 1.242, 16.414], [7.447, 4.266, 8.18], [7.717, 10.283, 6.864], [4.834, 8.659, 7.628], [3.55, 8.438, 5.336], [6.566, 10.455, 9.778], [1.484, 5.181, 7.025], [7.299, 7.582, 7.614], [1.712, 1.048, 16.053], [7.87, 9.589, 9.336], [2.476, 3.407, 12.561], [5.354, 0.035, 5.995], [3.807, 9.531, 12.088], [2.321, 7.546, 5.958], [4.683, 7.662, 18.344], [5.73, 2.045, 19.213], [3.712, 4.437, 23.438], [6.157, 7.931, 23.485], [10.201, 7.622, 18.866], [6.476, 6.179, 21.673], [7.593, 0.931, 21.953], [7.787, 7.95, 13.297], [3.756, 6.176, 21.477], [1.279, 8.079, 16.026], [2.257, 6.218, 17.587], [9.01, 9.679, 21.476], [7.594, 4.43, 21.959], [8.964, 7.932, 23.434], [3.71, 0.932, 23.428], [2.345, 7.928, 21.955], [6.152, 0.927, 23.478], [3.763, 1.339, 15.681], [5.448, 9.776, 18.64], [8.105, 3.453, 15.59], [9.179, 9.516, 19.4], [5.127, 4.719, 19.093], [8.958, 0.933, 23.43], [8.259, 0.88, 19.773], [8.732, 5.16, 14.674], [10.258, 6.179, 23.062], [2.402, 7.665, 19.808], [2.345, 4.43, 21.959], [5.01, 9.677, 23.057], [6.475, 2.681, 21.671], [1.23, 9.68, 21.675], [1.17, 6.088, 15.765], [7.137, 6.306, 14.875], [6.156, 4.426, 23.489], [10.051, 4.545, 19.395], [9.004, 2.684, 21.477], [5.007, 6.178, 23.065], [2.342, 0.931, 21.957], [3.755, 2.687, 21.478], [8.943, 6.152, 19.271], [7.597, 7.929, 21.958], [3.927, 2.768, 19.406], [1.226, 6.179, 21.668], [3.93, 9.826, 15.015], [6.569, 4.098, 17.357], [0.498, 9.937, 18.602], [9.222, 2.8, 19.341], [8.962, 4.437, 23.435], [3.758, 9.677, 21.472], [1.225, 2.68, 21.668], [2.596, 1.252, 19.849], [7.778, 7.97, 19.821], [2.64, 4.374, 19.825], [0.188, 2.157, 18.135], [6.63, 0.83, 17.998], [3.118, 9.541, 17.977], [10.257, 9.679, 23.064], [3.491, 6.069, 19.257], [0.907, 7.927, 23.485], [0.901, 0.931, 23.486], [5.007, 2.68, 23.064], [3.355, 2.234, 17.552], [0.905, 4.427, 23.485], [8.129, 2.356, 17.605], [3.714, 7.93, 23.427], [1.487, 8.169, 18.074], [10.256, 2.68, 23.062], [6.711, 8.088, 17.772], [10.078, 9.249, 13.84], [1.751, 0.94, 18.074], [6.481, 9.678, 21.665], [9.004, 6.181, 21.476], [6.845, 2.354, 13.112], [8.583, 0.296, 12.915], [3.856, 2.749, 14.381], [9.354, 10.463, 13.983], [7.481, 4.332, 19.599], [10.268, 2.352, 15.839], [10.139, 5.079, 16.322], [6.809, 7.319, 14.041], [8.015, 9.672, 17.821], [9.446, 0.653, 15.111], [6.39, 4.349, 18.7], [7.553, 3.344, 16.797], [5.62, 4.566, 12.253], [7.764, 6.452, 17.714], [6.22, 8.957, 16.089], [3.497, 2.674, 13.064], [4.333, 9.046, 18.369], [8.191, 4.58, 12.916], [1.894, 9.069, 14.012], [10.003, 6.717, 14.141]]}, "notes_on_the_results": {"known_limit": "Where our DFT code holds a lanthanide's 4f shell in the core, it uses pslibrary's PAW files with an added f projector. That projector was set by agreement with VASP, so a repeat in VASP isn't wholly independent. "}, "run_times": ["melt and quench of 2 cells with the learned potential PET-MAD, 64 runs (164 atoms): 2,099 to 4,952 s each on 4 vCPUs (AMD EPYC, Intel Xeon).", "r²SCAN relaxation in our DFT code, 128 runs (164 atoms): 104 to 811 s each on 16 vCPUs (AMD EPYC, Intel Xeon).", "HSE06 single point in our DFT code, 4 runs (164 atoms): 453 to 1,046 s each on 16 vCPUs (AMD EPYC, Intel Xeon)."]}